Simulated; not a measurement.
{"formula": "LaZnIn4", "space_group": "P2_1/m", "property": "relaxed structure and formation energy", "method": {"name": "r²SCAN", "program": "dft", "known_error": "On alloys and other crystals with few anions or none in our tests, it missed measured formation enthalpies by 0.05 eV per atom and volumes by 1.5% on average. Its competing phases and elements may have used any of our builds. Put on one zero, their energies agreed within 0.13 meV per atom in nine of ten, but about one magnetic run in fifty ended in another state."}, "notes": ["The hull is built from a list of measured and predicted phases of these elements, in the same method. Most of those were relaxed by a learned potential and then loosely by DFT, which in a few left the potential's cell as it was.", "The states at the Fermi level are averaged over about 0.1 eV.", "A label such as In1 counts that element's sites, in the structure's order.", "The formation energy is relative to double hcp La, hcp Zn and tetragonal In.", "Our list of phases has no other structure of this formula, so none was compared."], "values": {"formation_energy_eV_per_atom": -0.368, "energy_above_hull_meV_per_atom": 52, "cohesive_energy_eV_per_atom": 2.87, "band_gap_eV": 0.0, "states_at_fermi_level_per_eV_per_atom": 0.41, "unenhanced_sommerfeld_coefficient_mJ_per_K2_per_mol_of_atoms": 0.97, "density_g_per_cm3": 7.37, "volume_Å3_per_atom": 24.92, "magnetic_order": "none", "dimensions_of_bonding": 3, "is_polar": false, "nearest_neighbours_Å": {"Zn–In": 2.71, "In–In": 2.96, "La–In": 3.3}, "neighbours": {"La": "13 In at 3.30 to 3.99 Å and 2 Zn at 3.61 and 3.63 Å", "Zn": "7 In (2 at 2.71, 1 at 2.80 and 4 at 2.86 Å) and 2 La at 3.61 and 3.63 Å", "In1": "8 In (6 at 3.20 to 3.24 and 2 at 3.68 Å) and 4 La (2 at 3.54 and 2 at 3.55 Å) [cuboctahedron]", "In2": "1 Zn at 2.80 Å, 8 In at 3.20 to 3.33 Å and 3 La (1 at 3.30 and 2 at 3.75 Å) [cuboctahedron]", "In3": "3 Zn (1 at 2.71 and 2 at 2.86 Å), 6 In at 2.96 to 3.45 Å and 3 La (1 at 3.39, 1 at 3.40 and 1 at 3.99 Å)"}, "lowest_mixture_of_other_formulas": [{"formula": "LaIn6", "space_group": "P4/nbm", "share_of_atoms": 0.583, "formation_energy_eV_per_atom": -0.353, "structure_is_by_analogy": true}, {"formula": "LaZn2In2", "space_group": "I4/mmm", "share_of_atoms": 0.417, "formation_energy_eV_per_atom": -0.514, "structure_is_by_analogy": true}], "energy_above_that_mixture_meV_per_atom": 52}, "structure": {"cell": {"a": 4.554, "b": 7.367, "c": 9.189, "beta": 104.09}, "sites": [["La", "2e", 0.3882, 0.25, 0.7762], ["Zn", "2e", 0.7303, 0.25, 0.4607], ["In", "2a", 0, 0, 0], ["In", "2e", 0.5725, 0.25, 0.1464], ["In", "4f", 0.1809, 0.0488, 0.361]], "relaxed_in": "r²SCAN", "before_relaxation": {"source": "a calculated one from the Alexandria database", "space_group": "P2_1/m", "cell": {"a": 4.55, "b": 7.455, "c": 9.281, "beta": 103.79}, "sites": [["La", "2e", 0.3902, 0.25, 0.7771], ["Zn", "2e", 0.7283, 0.25, 0.4656], ["In", "2a", 0, 0, 0], ["In", "2e", 0.5741, 0.25, 0.1481], ["In", "4f", 0.1762, 0.0488, 0.3582]]}}, "notes_on_the_results": {"notes": ["DFT reaches this structure both by itself and after a learned potential has taken the relaxation's first steps. No distortion of lower symmetry was looked for, except any that an order of spins or orbitals brings, so the crystal may be unstable against one.", "The crystal's structure is within 0.1 Å of space group Cmcm.", "No lower state came from starting with parallel or opposed spins."]}, "run_times": {"relaxation_and_ground_state": ["The learned potential PET-MAD, first guess at the structure, which DFT may not use (12 atoms): 16 s on 4 vCPUs (AMD EPYC).", "r²SCAN single point, 5 runs (12 atoms): from 14 s (112 k-points, light settings) to 28 s (36 k-points, spin-polarised) on 4 vCPUs, summing to 1.7 min.", "r²SCAN single point, 8 runs (spin-polarised, light settings): from 11 s (12 atoms, 112 k-points) to 24 s (24 atoms, 64 k-points) on 16 vCPUs (AMD EPYC), summing to 2.0 min.", "r²SCAN relaxation, 3 runs (12 atoms): from 10 s (54 k-points, 5 steps) to 25 s (330 k-points, 4 steps) on 16 vCPUs (AMD EPYC), summing to 59 s.", "r²SCAN single point with band energies (12 atoms, 162 k-points, bands at 246 k-points): 20 s on 16 vCPUs (AMD EPYC).", "Together these used 61 vCPU-minutes."]}}